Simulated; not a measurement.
{"material": "amorphous Sr₀.₇Ti₀.₃O₁.₃ on Si", "family": "amorphous insulators on silicon, germanium and other cubic channels", "design": {"channel": "Si", "host": "Sr", "guest": "Ti", "share": 0.3, "nitrogen": 0}, "what": "one periodic stack of amorphous Sr₀.₇Ti₀.₃O₁.₃ and Si(001), with two interfaces", "formula": "Sr35Ti15O81Si88", "method": "A stack is periodic, with two abrupt interfaces on Si(001), and has no native oxide, interlayer, hydrogen or fixed charge. The insulator has just enough extra anions to take the electrons of the faces' cut bonds. The insulator was melted and quenched between the faces by the learned potential PET-MAD, with every mass set to 25 u, under restraints that keep the channel whole, its back bonds free of anions, the anions apart and the film unpolarised. Then r²SCAN relaxed it for up to about eight steps at one k-point, with the channel's inner planes held, and lined up the two sides by the potentials at their atoms. The insulator's edges are medians over 6 cells of the glass alone, which PET-MAD quenched and r²SCAN relaxed. They are from PBE0 with 1/ε∞ of exact exchange, in one snapshot of PET-MAD's zero-point and 300 K vibrations. The channel's edges are HSE06's at r²SCAN's lattice, with the valence edge raised as spin–orbit coupling raises r²SCAN's. The code is our DFT code, but for the channel's lattice and spin–orbit shift and the glass's ε∞, which are VASP's.", "check_against_measurements": {"summary": "This method failed its check, against internal photoemission from one group on 12 channels and photoemission from seven groups on silicon. Between channels, a change in the insulator's conduction edge over the channel's valence edge was 0.68 eV off (root mean square), where 0.5 was allowed and predicting no change gives 0.70. A change of insulator was 0.69 eV off for electrons, against 0.64, and 0.87 for holes, against 0.92. Without silica, both were about twice as far off as predicting no change. Against internal photoemission, the conduction edges of insulators other than silica lay 0.5 eV too low on silicon, on average, and 0.5 eV too high on germanium. Barriers for holes were 0.7 eV too high on average, and Al₂O₃'s and HfO₂'s on silicon 0.9 to 2.3 eV too high. Nine of the alloy channels weren't compared, SiGe among them. The channel's gap, which the barrier for electrons subtracts, is unchecked, as are the density, the permittivity and the bonds.", "properties": {}}, "caveats": ["The potential feels no long-range field, and it sets where the ions near the interface end up, and so the interface's dipole. Melting eight pairs again in r²SCAN moved their mean barriers by up to 0.7 eV, and the standard errors leave that out.", "A stack has a gap if r²SCAN gives it over 0.3 eV at its one k-point. The others are averaged in, and the mean is unsound if they are the majority.", "By our own rule, a cell is partly crystallised if its cations' strongest Bragg peak is over half a perfect crystal's. Glassy ones have 0.15 to 0.4 of it, and some lie between.", "The hybrid's gaps of these glasses can miss those of real films by about 2 eV either way. Silica's is 9.9 eV against a measured 8.9 (Afanas'ev and Stesmans, 2000)."], "this_stack": {"electron_barrier_ev": 1.17, "hole_barrier_ev": 3.167, "r2scan_gap_at_one_k_point_ev": 1.144}, "mean_of_all_stacks": {"electron_barrier_ev": 1.476, "hole_barrier_ev": 2.86, "percent_with_a_gap": 90.0}, "partly_crystallised": false, "strongest_bragg_peak_of_the_cations": 0.214, "mean_atom_of_the_channel_faces": {"bonds_to_insulator_anions": 2.0, "bonds_to_insulator_cations": 0.0, "bonds_along_the_face": 0.0, "share_with_under_four_bonds": 0.0}, "largest_force_left_ev_angstrom": 0.498, "quench_ps": 13.8, "structure_from_learned_potential": {"lattice_angstrom": [[10.88, 0.0, 0.0], [0.0, 10.88, 0.0], [0.0, 0.0, 34.877]], "sites_fractional": [["Si", 0.0252, 0.0298, 0.3898], ["Si", 0.2486, 0.2275, 0.392], ["Si", 0.0299, 0.5048, 0.3945], ["Si", 0.2264, 0.7233, 0.3912], ["Si", 0.5208, 0.017, 0.3947], ["Si", 0.7225, 0.2341, 0.3948], ["Si", 0.5118, 0.524, 0.3868], ["Si", 0.7386, 0.7265, 0.3884], ["Si", 0.1364, 0.3714, 0.3532], ["Si", 0.3802, 0.1162, 0.3518], ["Si", 0.1252, 0.8754, 0.3534], ["Si", 0.3716, 0.6309, 0.3491], ["Si", 0.62, 0.371, 0.3524], ["Si", 0.8758, 0.1358, 0.3533], ["Si", 0.6295, 0.8778, 0.3532], ["Si", 0.8846, 0.614, 0.353], ["Si", 0.0022, 0.2551, 0.313], ["Si", 0.251, 0.9963, 0.3127], ["Si", 0.9995, 0.7499, 0.3134], ["Si", 0.2509, 0.4988, 0.3118], ["Si", 0.4973, 0.2481, 0.3124], ["Si", 0.7546, 0.0032, 0.3135], ["Si", 0.5022, 0.7564, 0.3122], ["Si", 0.7503, 0.4966, 0.3133], ["Si", 0.125, 0.125, 0.2729], ["Si", 0.375, 0.375, 0.2729], ["Si", 0.125, 0.625, 0.2729], ["Si", 0.375, 0.875, 0.2729], ["Si", 0.625, 0.125, 0.2729], ["Si", 0.875, 0.375, 0.2729], ["Si", 0.625, 0.625, 0.2729], ["Si", 0.875, 0.875, 0.2729], ["Si", 0.0, 0.0, 0.234], ["Si", 0.25, 0.25, 0.234], ["Si", 0.0, 0.5, 0.234], ["Si", 0.25, 0.75, 0.234], ["Si", 0.5, 0.0, 0.234], ["Si", 0.75, 0.25, 0.234], ["Si", 0.5, 0.5, 0.234], ["Si", 0.75, 0.75, 0.234], ["Si", 0.125, 0.375, 0.195], ["Si", 0.375, 0.125, 0.195], ["Si", 0.125, 0.875, 0.195], ["Si", 0.375, 0.625, 0.195], ["Si", 0.625, 0.375, 0.195], ["Si", 0.875, 0.125, 0.195], ["Si", 0.625, 0.875, 0.195], ["Si", 0.875, 0.625, 0.195], ["Si", 0.0, 0.25, 0.156], ["Si", 0.25, 0.0, 0.156], ["Si", 0.0, 0.75, 0.156], ["Si", 0.25, 0.5, 0.156], ["Si", 0.5, 0.25, 0.156], ["Si", 0.75, 0.0, 0.156], ["Si", 0.5, 0.75, 0.156], ["Si", 0.75, 0.5, 0.156], ["Si", 0.125, 0.125, 0.117], ["Si", 0.375, 0.375, 0.117], ["Si", 0.125, 0.625, 0.117], ["Si", 0.375, 0.875, 0.117], ["Si", 0.625, 0.125, 0.117], ["Si", 0.875, 0.375, 0.117], ["Si", 0.625, 0.625, 0.117], ["Si", 0.875, 0.875, 0.117], ["Si", 0.003, 0.997, 0.0778], ["Si", 0.2476, 0.252, 0.0785], ["Si", 0.9974, 0.5019, 0.0765], ["Si", 0.249, 0.751, 0.0766], ["Si", 0.5011, 0.9996, 0.0767], ["Si", 0.7504, 0.2503, 0.0768], ["Si", 0.5004, 0.4993, 0.0784], ["Si", 0.7471, 0.7534, 0.0777], ["Si", 0.1231, 0.3742, 0.0381], ["Si", 0.3733, 0.1281, 0.0399], ["Si", 0.1258, 0.8753, 0.0358], ["Si", 0.3757, 0.6226, 0.0392], ["Si", 0.6248, 0.378, 0.038], ["Si", 0.879, 0.1225, 0.0393], ["Si", 0.6275, 0.8778, 0.0359], ["Si", 0.8682, 0.6288, 0.038], ["Si", 0.0178, 0.2267, 0.9992], ["Si", 0.2359, 0.0258, 0.9982], ["Si", 0.9749, 0.768, 0.9982], ["Si", 0.2689, 0.48, 0.9999], ["Si", 0.4801, 0.2695, 0.0007], ["Si", 0.7777, 0.9869, 0.9973], ["Si", 0.5144, 0.7303, 0.9997], ["Si", 0.7242, 0.5242, 0.9982], ["O", 0.1214, 0.6225, 0.4048], ["O", 0.3696, 0.3697, 0.9881], ["Ti", 0.8643, 0.3813, 0.5724], ["Sr", 0.519, 0.6962, 0.6945], ["Ti", 0.5257, 0.6659, 0.79], ["O", 0.8332, 0.6732, 0.516], ["O", 0.7526, 0.7156, 0.6677], ["O", 0.9388, 0.3889, 0.6189], ["Sr", 0.2935, 0.2444, 0.9278], ["O", 0.9898, 0.8955, 0.5875], ["O", 0.8278, 0.8888, 0.8521], ["O", 0.8978, 0.671, 0.7916], ["Sr", 0.579, 0.3615, 0.7638], ["O", 0.3788, 0.1018, 0.8776], ["Sr", 0.0115, 0.6795, 0.5617], ["O", 0.1512, 0.2502, 0.4969], ["O", 0.3692, 0.7314, 0.505], ["Ti", 0.6749, 0.8171, 0.8475], ["Ti", 0.016, 0.6456, 0.7558], ["O", 0.0865, 0.2177, 0.6828], ["O", 0.03, 0.5039, 0.7292], ["O", 0.777, 0.3183, 0.7865], ["O", 0.1407, 0.3516, 0.8911], ["O", 0.8014, 0.0197, 0.6643], ["O", 0.0549, 0.3542, 0.8157], ["Sr", 0.2232, 0.8482, 0.7366], ["O", 0.9562, 0.2726, 0.9601], ["Sr", 0.0436, 0.8357, 0.825], ["O", 0.2163, 0.5303, 0.9602], ["O", 0.7908, 0.2388, 0.5738], ["O", 0.3306, 0.1926, 0.6055], ["Sr", 0.2692, 0.5013, 0.7423], ["O", 0.1588, 0.665, 0.7811], ["O", 0.7404, 0.0438, 0.9562], ["O", 0.6298, 0.6194, 0.3953], ["O", 0.3313, 0.3295, 0.6822], ["O", 0.1352, 0.1289, 0.4063], ["O", 0.0819, 0.1557, 0.5786], ["Sr", 0.7465, 0.5061, 0.6496], ["Sr", 0.9367, 0.1605, 0.63], ["O", 0.403, 0.7739, 0.6293], ["Sr", 0.4747, 0.9976, 0.7631], ["O", 0.971, 0.1402, 0.8599], ["O", 0.6193, 0.7509, 0.5617], ["Sr", 0.528, 0.6307, 0.9075], ["O", 0.6081, 0.859, 0.802], ["Ti", 0.6937, 0.6235, 0.5393], ["O", 0.5697, 0.8522, 0.8851], ["Sr", 0.5164, 0.7385, 0.4518], ["O", 0.2332, 0.9563, 0.7993], ["Sr", 0.6757, 0.8686, 0.6197], ["Ti", 0.5059, 0.3317, 0.6734], ["O", 0.6155, 0.6241, 0.9857], ["Sr", 0.2293, 0.7549, 0.9381], ["O", 0.4324, 0.5248, 0.7936], ["Sr", 0.9977, 0.4861, 0.9392], ["O", 0.2815, 0.7594, 0.4336], ["O", 0.4574, 0.517, 0.4292], ["Ti", 0.007, 0.3055, 0.8629], ["Sr", 0.3344, 0.881, 0.8578], ["O", 0.8837, 0.8837, 0.9852], ["O", 0.4324, 0.7631, 0.7579], ["Sr", 0.9635, 0.8287, 0.6594], ["O", 0.9959, 0.7879, 0.7276], ["Sr", 0.9479, 0.9675, 0.9098], ["Ti", 0.2328, 0.2092, 0.7076], ["Sr", 0.4161, 0.8491, 0.5623], ["O", 0.4658, 0.9627, 0.434], ["Sr", 0.2972, 0.075, 0.4723], ["O", 0.0171, 0.7083, 0.9585], ["O", 0.3941, 0.2091, 0.5265], ["Sr", 0.7833, 0.5156, 0.4552], ["Sr", 0.5599, 0.2031, 0.5766], ["O", 0.5837, 0.2039, 0.7005], ["Sr", 0.5224, 0.9961, 0.9364], ["O", 0.7662, 0.2933, 0.4347], ["O", 0.3205, 0.2599, 0.4309], ["O", 0.3376, 0.67, 0.8813], ["O", 0.1311, 0.1317, 0.9856], ["Ti", 0.233, 0.6875, 0.482], ["Sr", 0.3755, 0.0043, 0.6478], ["O", 0.4768, 0.1917, 0.8045], ["O", 0.1859, 0.8644, 0.6633], ["Sr", 0.9565, 0.1993, 0.4626], ["O", 0.6244, 0.1229, 0.4043], ["O", 0.2075, 0.2753, 0.7539], ["Sr", 0.77, 0.8002, 0.745], ["O", 0.9832, 0.4445, 0.4337], ["O", 0.7664, 0.7522, 0.4333], ["O", 0.143, 0.6319, 0.6186], ["O", 0.5225, 0.2142, 0.9599], ["O", 0.8797, 0.3973, 0.881], ["O", 0.5669, 0.9349, 0.6932], ["Ti", 0.6797, 0.0555, 0.6992], ["Sr", 0.8017, 0.502, 0.8236], ["Ti", 0.2536, 0.7215, 0.6475], ["O", 0.6354, 0.6492, 0.8417], ["O", 0.2989, 0.9894, 0.9582], ["O", 0.4575, 0.7772, 0.9597], ["O", 0.9629, 0.4205, 0.5293], ["Sr", 0.2258, 0.1636, 0.8148], ["O", 0.2104, 0.3717, 0.5619], ["Sr", 0.9162, 0.8458, 0.4763], ["O", 0.5773, 0.3501, 0.629], ["Ti", 0.0635, 0.0081, 0.5541], ["Ti", 0.1282, 0.3947, 0.5176], ["O", 0.7319, 0.0329, 0.7473], ["Ti", 0.2617, 0.1916, 0.5602], ["Sr", 0.1678, 0.4003, 0.6306], ["O", 0.7579, 0.5146, 0.5779], ["O", 0.5582, 0.4649, 0.6978], ["O", 0.2951, 0.6444, 0.6915], ["O", 0.9744, 0.0288, 0.5123], ["Sr", 0.975, 0.3097, 0.7516], ["O", 0.3083, 0.0625, 0.7139], ["O", 0.4316, 0.3547, 0.876], ["Sr", 0.4125, 0.3941, 0.4811], ["O", 0.2159, 0.5182, 0.4921], ["O", 0.5291, 0.0052, 0.5981], ["Sr", 0.7429, 0.2657, 0.9313], ["O", 0.9605, 0.9939, 0.4293], ["Ti", 0.4912, 0.2103, 0.8575], ["Sr", 0.7729, 0.1176, 0.8195], ["O", 0.1248, 0.8678, 0.8853], ["O", 0.7751, 0.4728, 0.9585], ["O", 0.6092, 0.5474, 0.5013], ["O", 0.1079, 0.7626, 0.5048], ["O", 0.6437, 0.17, 0.8738], ["O", 0.6423, 0.6169, 0.7588], ["Sr", 0.2767, 0.4967, 0.8483], ["O", 0.2364, 0.014, 0.5432]]}, "structure_after_r2scan": {"lattice_angstrom": [[10.88, 0.0, 0.0], [0.0, 10.88, 0.0], [0.0, 0.0, 34.877]], "sites_fractional": [["Si", 0.0237, 0.0284, 0.3893], ["Si", 0.2458, 0.2284, 0.3916], ["Si", 0.0208, 0.507, 0.3932], ["Si", 0.2223, 0.7196, 0.3904], ["Si", 0.5162, 0.0196, 0.3926], ["Si", 0.7226, 0.2305, 0.3941], ["Si", 0.5135, 0.5216, 0.3867], ["Si", 0.7359, 0.7303, 0.3866], ["Si", 0.1322, 0.3724, 0.3537], ["Si", 0.3769, 0.1193, 0.3509], ["Si", 0.1252, 0.8749, 0.3533], ["Si", 0.3695, 0.6266, 0.3496], ["Si", 0.621, 0.3695, 0.3522], ["Si", 0.8751, 0.1338, 0.3529], ["Si", 0.6258, 0.8791, 0.3521], ["Si", 0.8817, 0.6175, 0.3519], ["Si", 0.0014, 0.2541, 0.3128], ["Si", 0.2505, 0.9963, 0.3122], ["Si", 0.0, 0.75, 0.3128], ["Si", 0.2486, 0.4968, 0.3117], ["Si", 0.4976, 0.2482, 0.3119], ["Si", 0.7533, 0.0032, 0.313], ["Si", 0.4999, 0.7538, 0.3122], ["Si", 0.7493, 0.4967, 0.3129], ["Si", 0.125, 0.125, 0.2729], ["Si", 0.375, 0.375, 0.2729], ["Si", 0.125, 0.625, 0.2729], ["Si", 0.375, 0.875, 0.2729], ["Si", 0.625, 0.125, 0.2729], ["Si", 0.875, 0.375, 0.2729], ["Si", 0.625, 0.625, 0.2729], ["Si", 0.875, 0.875, 0.2729], ["Si", 0.0, 0.0, 0.234], ["Si", 0.25, 0.25, 0.234], ["Si", 0.0, 0.5, 0.234], ["Si", 0.25, 0.75, 0.234], ["Si", 0.5, 0.0, 0.234], ["Si", 0.75, 0.25, 0.234], ["Si", 0.5, 0.5, 0.234], ["Si", 0.75, 0.75, 0.234], ["Si", 0.125, 0.375, 0.195], ["Si", 0.375, 0.125, 0.195], ["Si", 0.125, 0.875, 0.195], ["Si", 0.375, 0.625, 0.195], ["Si", 0.625, 0.375, 0.195], ["Si", 0.875, 0.125, 0.195], ["Si", 0.625, 0.875, 0.195], ["Si", 0.875, 0.625, 0.195], ["Si", 0.0, 0.25, 0.156], ["Si", 0.25, 0.0, 0.156], ["Si", 0.0, 0.75, 0.156], ["Si", 0.25, 0.5, 0.156], ["Si", 0.5, 0.25, 0.156], ["Si", 0.75, 0.0, 0.156], ["Si", 0.5, 0.75, 0.156], ["Si", 0.75, 0.5, 0.156], ["Si", 0.125, 0.125, 0.117], ["Si", 0.375, 0.375, 0.117], ["Si", 0.125, 0.625, 0.117], ["Si", 0.375, 0.875, 0.117], ["Si", 0.625, 0.125, 0.117], ["Si", 0.875, 0.375, 0.117], ["Si", 0.625, 0.625, 0.117], ["Si", 0.875, 0.875, 0.117], ["Si", 0.0027, 0.9971, 0.0779], ["Si", 0.2484, 0.2514, 0.0787], ["Si", 0.998, 0.5012, 0.0769], ["Si", 0.2487, 0.7508, 0.0769], ["Si", 0.4999, 0.001, 0.0771], ["Si", 0.7498, 0.251, 0.0772], ["Si", 0.4994, 0.4995, 0.0785], ["Si", 0.7481, 0.7525, 0.0775], ["Si", 0.124, 0.3739, 0.0388], ["Si", 0.3731, 0.1284, 0.0395], ["Si", 0.1266, 0.8752, 0.0359], ["Si", 0.3726, 0.6215, 0.0394], ["Si", 0.624, 0.3777, 0.0381], ["Si", 0.8787, 0.1244, 0.0399], ["Si", 0.6254, 0.8791, 0.0368], ["Si", 0.87, 0.626, 0.0376], ["Si", 0.0192, 0.2276, 0.0002], ["Si", 0.2346, 0.0261, 0.9982], ["Si", 0.9753, 0.7689, 0.9986], ["Si", 0.2665, 0.4791, 0.9995], ["Si", 0.4787, 0.2716, 0.0006], ["Si", 0.776, 0.988, 0.9992], ["Si", 0.512, 0.7314, 0.0015], ["Si", 0.7211, 0.5249, 0.9985], ["O", 0.1159, 0.6214, 0.4043], ["O", 0.3697, 0.372, 0.9866], ["Ti", 0.8799, 0.381, 0.5769], ["Sr", 0.5247, 0.6887, 0.6852], ["Ti", 0.5061, 0.6831, 0.7808], ["O", 0.8249, 0.6587, 0.5114], ["O", 0.7602, 0.7118, 0.6655], ["O", 0.9491, 0.3835, 0.6243], ["Sr", 0.2995, 0.2339, 0.9279], ["O", 0.9746, 0.8884, 0.586], ["O", 0.8191, 0.8996, 0.8501], ["O", 0.8981, 0.6822, 0.7887], ["Sr", 0.5858, 0.3785, 0.7665], ["O", 0.3935, 0.0985, 0.8773], ["Sr", 0.0024, 0.6673, 0.5575], ["O", 0.1488, 0.2484, 0.4995], ["O", 0.3734, 0.7401, 0.5026], ["Ti", 0.6722, 0.8123, 0.8499], ["Ti", 0.0199, 0.6536, 0.7547], ["O", 0.094, 0.22, 0.6878], ["O", 0.037, 0.5121, 0.7272], ["O", 0.7849, 0.3314, 0.7862], ["O", 0.1691, 0.3163, 0.8798], ["O", 0.8141, 0.011, 0.6669], ["O", 0.0465, 0.4141, 0.8168], ["Sr", 0.2175, 0.8656, 0.7359], ["O", 0.9574, 0.2786, 0.9617], ["Sr", 0.0419, 0.8603, 0.8224], ["O", 0.2075, 0.5287, 0.9602], ["O", 0.798, 0.2434, 0.5766], ["O", 0.341, 0.1668, 0.6062], ["Sr", 0.2711, 0.5117, 0.74], ["O", 0.1634, 0.6821, 0.7779], ["O", 0.7413, 0.0413, 0.9572], ["O", 0.6286, 0.6217, 0.3918], ["O", 0.3406, 0.3272, 0.6841], ["O", 0.1326, 0.1291, 0.4055], ["O", 0.0806, 0.145, 0.5799], ["Sr", 0.7594, 0.4993, 0.6521], ["Sr", 0.9507, 0.1577, 0.6348], ["O", 0.4025, 0.7711, 0.6243], ["Sr", 0.4778, 0.9999, 0.7639], ["O", 0.9954, 0.1528, 0.8384], ["O", 0.625, 0.7398, 0.5599], ["Sr", 0.54, 0.6268, 0.9115], ["O", 0.558, 0.8314, 0.8081], ["Ti", 0.6978, 0.6063, 0.5402], ["O", 0.5758, 0.8509, 0.889], ["Sr", 0.51, 0.7534, 0.4462], ["O", 0.2505, 0.96, 0.7992], ["Sr", 0.7136, 0.8706, 0.6117], ["Ti", 0.5139, 0.3298, 0.6728], ["O", 0.6147, 0.6277, 0.9868], ["Sr", 0.2318, 0.7529, 0.9379], ["O", 0.4272, 0.5372, 0.792], ["Sr", 0.9865, 0.4907, 0.9421], ["O", 0.2802, 0.7526, 0.4327], ["O", 0.4752, 0.514, 0.4313], ["Ti", 0.0201, 0.3108, 0.8568], ["Sr", 0.3462, 0.8754, 0.8578], ["O", 0.8794, 0.8822, 0.9874], ["O", 0.4178, 0.7574, 0.744], ["Sr", 0.9773, 0.8073, 0.6558], ["O", 0.9991, 0.7921, 0.7248], ["Sr", 0.9369, 0.9286, 0.9139], ["Ti", 0.2425, 0.2125, 0.7107], ["Sr", 0.4311, 0.8525, 0.5601], ["O", 0.4574, 0.9676, 0.4321], ["Sr", 0.2893, 0.0717, 0.4721], ["O", 0.0118, 0.722, 0.956], ["O", 0.3922, 0.1946, 0.5274], ["Sr", 0.7644, 0.5102, 0.4525], ["Sr", 0.5656, 0.2018, 0.5763], ["O", 0.5932, 0.1933, 0.6944], ["Sr", 0.5228, 0.9918, 0.9399], ["O", 0.7642, 0.286, 0.4349], ["O", 0.3164, 0.2581, 0.4312], ["O", 0.3468, 0.6682, 0.8832], ["O", 0.1299, 0.1318, 0.9855], ["Ti", 0.238, 0.6821, 0.4821], ["Sr", 0.3961, 0.9944, 0.6487], ["O", 0.5003, 0.1912, 0.8048], ["O", 0.1979, 0.852, 0.6651], ["Sr", 0.9592, 0.2019, 0.4611], ["O", 0.6225, 0.1212, 0.4034], ["O", 0.2199, 0.2806, 0.7575], ["Sr", 0.7745, 0.796, 0.7373], ["O", 0.9693, 0.448, 0.4321], ["O", 0.7577, 0.7562, 0.4321], ["O", 0.1286, 0.6426, 0.6161], ["O", 0.5228, 0.2146, 0.96], ["O", 0.8981, 0.3851, 0.8837], ["O", 0.5755, 0.9243, 0.6922], ["Ti", 0.6848, 0.0463, 0.6987], ["Sr", 0.8277, 0.5094, 0.8269], ["Ti", 0.2567, 0.7144, 0.6428], ["O", 0.682, 0.6496, 0.8559], ["O", 0.2955, 0.9908, 0.9575], ["O", 0.4541, 0.7776, 0.9615], ["O", 0.9847, 0.4313, 0.5367], ["Sr", 0.2378, 0.1631, 0.8196], ["O", 0.2218, 0.3575, 0.5671], ["Sr", 0.9145, 0.8396, 0.474], ["O", 0.5737, 0.3572, 0.6274], ["Ti", 0.0582, 0.0008, 0.554], ["Ti", 0.1435, 0.3906, 0.5227], ["O", 0.7226, 0.0235, 0.7488], ["Ti", 0.2637, 0.1761, 0.5625], ["Sr", 0.1765, 0.4181, 0.6359], ["O", 0.7843, 0.5234, 0.5813], ["O", 0.5763, 0.4573, 0.6982], ["O", 0.3024, 0.5998, 0.6772], ["O", 0.973, 0.025, 0.5117], ["Sr", 0.9869, 0.3205, 0.7555], ["O", 0.3178, 0.0649, 0.7144], ["O", 0.4465, 0.3555, 0.8743], ["Sr", 0.423, 0.3838, 0.4814], ["O", 0.2314, 0.5137, 0.4965], ["O", 0.5529, 0.9982, 0.5973], ["Sr", 0.7451, 0.2636, 0.9333], ["O", 0.961, 0.9931, 0.4293], ["Ti", 0.5058, 0.21, 0.8579], ["Sr", 0.7757, 0.1261, 0.8169], ["O", 0.1208, 0.8655, 0.8834], ["O", 0.7653, 0.4763, 0.9572], ["O", 0.615, 0.5044, 0.5088], ["O", 0.1081, 0.7539, 0.503], ["O", 0.6593, 0.1758, 0.8739], ["O", 0.6352, 0.6316, 0.7551], ["Sr", 0.2873, 0.4972, 0.8484], ["O", 0.2309, 0.0028, 0.5436]]}, "definitions": "The barrier for holes is the channel's valence edge less the insulator's, and that for electrons is the insulator's conduction edge less the channel's. By our own rule, the glass's valence edge passes over one filled level for every 20 anions, which in oxides usually puts it 0.2 to 0.7 eV under the highest, and with nitrogen can put it further. Its conduction edge passes over up to as many empty levels that are spread over fewer than ten atoms.", "run_times": ["r²SCAN and HSE06 on the channel's crystal in our DFT code (8 atoms): 26 s on 16 vCPUs (Intel Xeon).", "melt, quench and vibrations of the glass with PET-MAD, 6 runs (101 atoms): 1,499 to 1,997 s each on 4 vCPUs (AMD EPYC).", "r²SCAN relaxation of the glass in our DFT code, 6 runs (101 atoms): 167 to 757 s each on 16 vCPUs (AMD EPYC, Intel Xeon).", "levels of the glass in our DFT code, once with HSE06 and twice with dielectric-dependent PBE0, 6 runs (101 atoms): 287 to 1,269 s each on 16 vCPUs (AMD EPYC, Intel Xeon).", "melt and quench of the insulator on the channel with PET-MAD, 10 runs (219 atoms): 467 to 1,057 s each on 16 vCPUs (AMD EPYC, Intel Xeon).", "r²SCAN relaxation of the stack in our DFT code, 10 runs (219 atoms): 184 to 561 s each on 16 vCPUs (AMD EPYC, Intel Xeon)."]}